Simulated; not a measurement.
{"formula": "Sc2NiIn", "space_group": "P4/mmm", "property": "electric field gradients and quadrupole couplings", "method": {"name": "r²SCAN", "program": "our DFT code", "known_error": "In our tests on 74 crystals, 83 quadrupole couplings of various elements lay typically 10% from the measured ones, and within 25% four times in five, though small ones can be far off."}, "notes": ["The gradients are for atoms at rest. Vzz is the tensor's principal value of largest size. A coupling is the size of eQVzz/h, for the isotope's tabulated quadrupole moment Q (Stone, IAEA, INDC(NDS)-0833, 2021).", "Spin–orbit coupling is left out, which can move the gradients at and beside In. In our tests it moved some heavy elements' by next to nothing, and Bi's in Bi₂Se₃ by over half.", "The gradient at Ni is less sure than the known error says. In our repeats of gradients over 0.3 × 10²¹ V/m² that passed our other checks, our DFT code's and VASP's sizes differed by over a quarter at 17 of 48 sites of Ni and 12 of 44 of Ir, against 4% of all others."], "caution": "Some of these results are doubtful; see the notes after them.", "structure": {"cell": {"a": 3.225, "c": 7.303}, "sites": [["Sc", "2g", 0, 0, 0.2072], ["Ni", "1c", 0.5, 0.5, 0], ["In", "1d", 0.5, 0.5, 0.5]], "relaxed_in": "r²SCAN", "starting_structure": "a calculated one from the Alexandria database"}, "values": {"sites": {"Sc": {"Vzz_1e21_V_per_m2": 0.65, "asymmetry": 0.0, "isotope": "45Sc", "quadrupole_coupling_size_MHz": 3.44, "highest_NQR_line_MHz": 0.738}, "Ni": {"Vzz_1e21_V_per_m2": 0.47, "asymmetry": 0.0, "isotope": "61Ni", "quadrupole_coupling_size_MHz": 1.84, "highest_NQR_line_MHz": 0.921}, "In": {"Vzz_1e21_V_per_m2": -8.31, "asymmetry": 0.0, "Vzz_axis": "along c", "isotope": "115In", "quadrupole_coupling_size_MHz": 155, "highest_NQR_line_MHz": 25.8}}}, "ground_state": {"method": "r²SCAN", "program": "our DFT code", "energy_above_hull_meV_per_atom": 29, "magnetic_order": "none"}, "notes_on_the_results": {"notes": ["By Löwdin's projections, In's p orbital along the axis of Vzz holds 1.05 electrons, and the two across it 0.80 each on average. These counts move charge from anions to cations, so they compare only between sites with like neighbours, and to about 0.03 electron. In our tests such counts followed large changes of a gradient, but not always those of about 10%.", "At Sc and Ni, a coarser mesh of k-points may change the gradient by up to a quarter, or by 0.04 × 10²¹ V/m² where it is small."]}, "run_times": {"this_property": ["Our DFT code, r²SCAN single point with electric field gradients (4 atoms, 13,456 k-points): 16 s on 16 vCPUs (AMD EPYC).", "Our DFT code, r²SCAN single point with electric field gradients (4 atoms, 5,184 k-points): 26 s on 4 vCPUs (AMD EPYC).", "Our DFT code, r²SCAN single point (4 atoms, 2,700 k-points): 26 s on 4 vCPUs (Intel Xeon).", "Together these used 7.7 vCPU-minutes."]}}